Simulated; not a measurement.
{"formula": "ZrNbO4", "space_group": "I4_1md", "property": "piezoelectric response", "method": {"name": "PBEsol+U (U = 3.5 eV on Nb), from the Berry phases and stresses of strained cells, the Born charges and the vibrations at Γ, at 0 K, in its magnetic order", "program": "dft", "known_error": "In our tests of r²SCAN on three crystals like wurtzite, d₃₃ was 2 to 20% from the measured one, and a soft crystal's coefficients, or those whose electrons' and atoms' parts largely cancel, can be much further off; none of those tests was on a magnet or was in PBEsol+U."}, "notes": ["The coefficients are the independent ones of one domain, in Voigt's notation, with x along a and y in the plane of a and b. e is for a held strain, and d for a free crystal.", "HSE06, or a U, can also open a gap in a crystal that is really a metal, and an insulator's response then doesn't apply to it.", "The remaining notes are on the crystal's structure and ground state.", "Without a U, r²SCAN can turn an insulating oxide or halide with moments into a metal.", "r²SCAN can give a metal moments that are too large, or that the real one lacks, and can choose the wrong order."], "caution": "Some of these results are doubtful; see the notes after them.", "values": {"largest_longitudinal_e_C_per_m2": 0.22, "largest_longitudinal_d_pC_per_N": 1.1, "largest_shear_d_pC_per_N": 2.4, "size_of_hydrostatic_d_pC_per_N": 0.6, "largest_longitudinal_g_mV_m_per_N": 2.9, "largest_thickness_coupling_k2_percent": 0.0, "largest_shear_thickness_coupling_k2_percent": 0.1, "largest_clamped_film_e31f_C_per_m2": 0.26, "largest_harvesting_figure_GPa": 0.2, "e_C_per_m2": {"e15": 0.2, "e31": 0.19, "e33": -0.04}, "d_pC_per_N": {"d15": 2.4, "d31": 0.7, "d33": -0.8}, "elastic_constants_GPa": {"C11": 435, "C12": 32.5, "C13": 178, "C33": 362, "C44": 82.7, "C66": 36.2}}, "structure": {"cell": {"a": 6.839, "c": 6.364}, "sites": [["Zr", "4a", 0, 0, 0], ["Nb", "4a", 0, 0, 0.4985], ["O", "8b", 0, 0.2996, 0.5155], ["O", "8b", 0, 0.305, 0.0009]], "relaxed_in": "r²SCAN", "starting_structure": "a calculated one from the Alexandria database"}, "ground_state": {"method": "r²SCAN", "program": "dft", "energy_above_hull_meV_per_atom": 95, "magnetic_order": "ferromagnetic"}, "notes_on_the_results": {"notes": ["In r²SCAN the gap is under 0.3 eV, so the crystal was relaxed again in PBEsol+U, with a U of 3.5 eV on Nb. These results are for that crystal, and the structure that is given is the one from which it began. The new cell is the same size, and its gap on the k-mesh is 1.19 eV. Part of any difference from a crystal whose values are in another functional is then the functional's.", "The longitudinal e is largest in size along any direction 56° from c, at +0.22 C/m². Of that, −0.02 comes from the electrons with the atoms held, and +0.24 from the atoms' shifts.", "A plate's most nearly longitudinal thickness vibration has a coupling k² of under 0.1%, however the plate is cut. A shear thickness vibration's k² is up to 0.1%, with the normal along any direction normal to c. Its motion is along (x, y, z) = (0.00, 0.00, 1.00) if the normal lies along x, with an e of 0.20 C/m² in size and a stiffness at zero field of 82.7 GPa. The static permittivity along that normal is 45.4.", "In a film that its substrate holds in the plane, the transverse coefficient e₃₁,f, which is the charge on its faces for a stretch in the plane, is up to 0.26 C/m² in size, with the film's normal along (x, y, z) = (0.61, 0.61, 0.50). With that normal, e₃₁,f is −0.26 C/m² for a stretch along (x, y, z) = (−0.35, −0.35, 0.87), against −0.04 for one across that. Of the −0.26, −0.03 comes from the electrons with the atoms held, and −0.23 from the atoms' shifts, to which the vibration at 190 cm⁻¹ (65% O, 22% Nb and 13% Zr, by kinetic energy) gives −0.18. The harvesting figure e₃₁,f²/ε is up to 0.2 GPa, with the normal along (x, y, z) = (0.61, 0.61, 0.50), where the film's relative permittivity is 42.5.", "In size, the largest longitudinal d is 1.1 pC/N, along any direction 59° from c. The largest voltage coefficient g of a plate with electrodes on its faces, which is d over the free crystal's permittivity, both along its normal, is 2.9 mV m/N, along any direction 57° from c. The largest shear coefficient of any cut is 2.4 pC/N in size, with the field along any direction normal to c, and the shear in a plane that contains the field. The hydrostatic coefficient, which is the polarisation that an equal pressure on all sides gives, is 0.6 pC/N in size. For a field along the polar axis, in whichever sense gives the larger result, the least of the three principal strain coefficients is −0.7 pC/N. That is no further from zero than its error of 0.8 pC/N, so its sign isn't settled.", "The crystal has no gap in r²SCAN, and a separate run found one of 0.84 eV in HSE06.", "The remaining notes are on the crystal's structure and ground state.", "Another structure of this formula, one from the Materials Project in space group C2/c, lies 15 meV per atom below the crystal."]}, "run_times": {"this_property": ["PBEsol+U single point, 5 runs (12 atoms, spin-polarised): from 8 s (32 k-points, light settings) to 23 s (256 k-points) on 4 vCPUs (AMD EPYC), summing to 62 s.", "PBEsol+U search for the lowest filling of the orbitals, 2 runs (12 atoms, 3×3×3 k-mesh, spin-polarised, light settings): 5 to 43 s each on 4 vCPUs (AMD EPYC).", "PBEsol+U relaxation (12 atoms, 5×5×5 k-mesh, spin-polarised, 7 steps): 28 s on 4 vCPUs (AMD EPYC).", "PBEsol+U single point with band energies, 3 runs (12 atoms, 256 k-points, spin-polarised): from 28 s (bands at 40 k-points) to 44 s (bands at 61 k-points) on 4 vCPUs (AMD EPYC), summing to 1.8 min.", "PBEsol+U DFPT Γ-point phonons, permittivity and Born charges with their ground state (12 atoms, 192 k-points, 384-point k-mesh for the field's response in a reduced basis, 640-point k-mesh for the sum of the electric susceptibility, spin-polarised): 7.0 min on 16 vCPUs (AMD EPYC).", "PBEsol+U single point with Berry-phase polarisation, 5 runs (12 atoms, 6×6×6 k-mesh, spin-polarised): 55 s to 1.8 min each on 4 vCPUs (AMD EPYC), summing to 6.2 min.", "Together these used 2.6 vCPU-hours."]}}